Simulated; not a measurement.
{"formula": "Mg2Ru2Sn", "space_group": "P4/mbm", "property": "electric field gradients and quadrupole couplings", "method": {"name": "r²SCAN", "program": "dft", "known_error": "In our tests on 74 crystals, none a known magnet or with a U, 83 quadrupole couplings lay typically 10% from the measured ones, but small ones can be far off, and in four salts with nearly degenerate d orbitals Fe's Mössbauer splittings were mostly 1.6 to 3 times too large."}, "notes": ["The gradients are for atoms at rest. Vzz is the tensor's principal value of largest size. A coupling is the size of eQVzz/h, for the isotope's tabulated quadrupole moment Q (Stone, IAEA, INDC(NDS)-0833, 2021).", "Spin–orbit coupling is left out, which can move the gradients at and beside Sn. In our tests it moved some heavy elements' by next to nothing, and Bi's in Bi₂Se₃ by over half.", "The gradients are those of the magnetic state, whose order, uneven filling of the orbitals or slight distortion can give a site a gradient or an asymmetry that the structure's symmetry forbids. Where it makes a site's atoms differ, the largest is given. An NQR line leaves out the hyperfine field of that order, which would split it.", "The remaining notes are on the crystal's structure and ground state.", "The magnetic orders were compared without spin–orbit coupling, which is strong on Ru, and can change which is lowest."], "caution": "Some of these results are doubtful; see the notes after them.", "values": {"sites": {"Mg": {"Vzz_1e21_V_per_m2": 1.97, "asymmetry": 0.55, "Vzz_axis": "at right angles to c", "isotope": "25Mg", "quadrupole_coupling_size_MHz": 9.46, "highest_NQR_line_MHz": 2.7}, "Ru": {"Vzz_1e21_V_per_m2": 7.59, "asymmetry": 0.17, "isotope": "101Ru", "quadrupole_coupling_size_MHz": 84.4, "highest_NQR_line_MHz": 25.2}, "Sn": {"Vzz_1e21_V_per_m2": 32.9, "asymmetry": 0.0}}}, "structure": {"cell": {"a": 6.583, "c": 4.216}, "sites": [["Mg", "4g", 0.1645, 0.6645, 0], ["Ru", "4h", 0.3694, 0.8694, 0.5], ["Sn", "2b", 0, 0, 0.5]], "relaxed_in": "r²SCAN", "starting_structure": "a calculated one from the Alexandria database"}, "ground_state": {"method": "r²SCAN", "program": "dft", "energy_above_hull_meV_per_atom": 86, "magnetic_order": "ferromagnetic", "kind_of_order_is_decided_in_this_method": false}, "notes_on_the_results": {"notes": ["At Ru and Sn, a coarser mesh of k-points may change the gradient by up to a quarter, or by 0.04 × 10²¹ V/m² where it is small.", "The remaining notes are on the crystal's structure and ground state.", "The magnetic order is undecided, since the lowest states are too close to rank with confidence. DFT often gives a metal weak moments that the real one lacks, so this one's may not be real."]}, "run_times": {"this_property": ["r²SCAN single point with electric field gradients, 2 runs (10 atoms, spin-polarised): 32 s (2,106 k-points) and 41 s (980 k-points) on 16 vCPUs."]}}